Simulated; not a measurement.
{"formula": "PuOF", "space_group": "P4/nmm", "property": "infrared spectrum", "method": {"name": "r²SCAN, from the harmonic vibrations at Γ and the Born charges, with those charges from Berry phases, and with the electronic permittivity in HSE06", "program": "dft", "known_error": "In our tests of r²SCAN on 200 measured infrared and Raman lines of 41 crystals, half of the frequencies were within 1.6% and nine in ten within 7%, soft ones worst, but no intensity was compared with a measurement; none of those tests was on a magnet."}, "notes": ["In our tests HSE06's electronic permittivity was 5% below the measured one in MnO, and 7 to 25% below PBEsol+U's in four oxides.", "Only a few kinds of bond are examined in naming a mode's motion, so it may also stretch others.", "The magnetic order has less symmetry than the atoms, and the modes are averaged over its domains, so any splitting that it causes is left out.", "The lines are at their harmonic, transverse frequencies. Stability away from Γ wasn't calculated. Intensities are areas, averaged over directions and for a mole of the formula as it's written. A relative one has the largest as 100, and is null where symmetry forbids the line. Brackets give the direction of the field that is absorbed. Only the main shares of the kinetic energy are given.", "The values leave out spin–orbit coupling.", "The remaining notes are on the crystal's structure and ground state.", "A partly filled 5f shell has several states in r²SCAN, and a calculation can end in one that is up to 0.1 eV per atom above the lowest, with another gap and another ranking of the magnetic orders.", "r²SCAN puts the filled 5f levels of plutonium too high and the empty ones too low, so the real gap may be much wider than r²SCAN's, as it was by 1.5 to 2 eV in our tests of three dioxides.", "r²SCAN can choose the wrong magnetic order, or give one to a crystal that really has none."], "caution": "The crystal's structure or ground state is in some doubt; see the notes after the results.", "structure": {"origin_choice": 2, "cell": {"a": 3.975, "c": 5.724}, "sites": [["Pu", "2c", 0.25, 0.25, 0.2158], ["O", "2a", 0.75, 0.25, 0], ["F", "2b", 0.75, 0.25, 0.5]], "relaxed_in": "r²SCAN", "starting_structure": "a calculated one from the Materials Project"}, "values": {"infrared_active_lines": 4, "strongest_line_cm-1": 290, "its_intensity_km_per_mol": 1309, "total_intensity_km_per_mol": 1751, "highest_polar_longitudinal_frequency_cm-1": 527, "lines": [{"frequency_cm-1": 100, "symmetry": "Eg", "relative_intensity": null, "raman_active": true, "kinetic_energy": "Pu 100%"}, {"frequency_cm-1": 160, "symmetry": "Eu (⊥ c)", "relative_intensity": 4, "raman_active": false, "kinetic_energy": "F 92%"}, {"frequency_cm-1": 168, "symmetry": "A1g", "relative_intensity": null, "raman_active": true, "kinetic_energy": "Pu 100%"}, {"frequency_cm-1": 192, "symmetry": "B1g", "relative_intensity": null, "raman_active": true, "kinetic_energy": "F 84%, O 16%"}, {"frequency_cm-1": 233, "symmetry": "A2u (∥ c)", "relative_intensity": 26, "raman_active": false, "kinetic_energy": "F 77%"}, {"frequency_cm-1": 271, "symmetry": "Eg", "relative_intensity": null, "raman_active": true, "kinetic_energy": "F 100%"}, {"frequency_cm-1": 290, "symmetry": "Eu (⊥ c)", "relative_intensity": 100, "raman_active": false, "kinetic_energy": "O 91%", "motion": "stretches Pu–O"}, {"frequency_cm-1": 372, "symmetry": "B1g", "relative_intensity": null, "raman_active": true, "kinetic_energy": "O 84%, F 16%", "motion": "stretches Pu–O"}, {"frequency_cm-1": 443, "symmetry": "Eg", "relative_intensity": null, "raman_active": true, "kinetic_energy": "O 99%", "motion": "stretches Pu–O"}, {"frequency_cm-1": 492, "symmetry": "A2u (∥ c)", "relative_intensity": 4, "raman_active": false, "kinetic_energy": "O 83%, F 16%", "motion": "stretches Pu–O"}]}, "ground_state": {"method": "r²SCAN", "program": "dft", "energy_above_hull_meV_per_atom": 0, "magnetic_order": "antiferromagnetic"}, "notes_on_the_results": {"notes": ["By symmetry, the optical modes are A1g + 2B1g + 3Eg, seen in Raman spectra alone; and 2A2u + 2Eu, seen in infrared spectra alone.", "The Born charges, as means over directions and each element's atoms, are 3.92 for Pu, −2.54 for O and −1.38 for F. A line's dipole needn't follow from the mean Born charges, since their principal values run from −3.00 to −1.63 for O and from −1.88 to −1.13 for F.", "The remaining notes are on the crystal's structure and ground state.", "The ground state's moments on plutonium are the spins alone, without the orbital moments that spin–orbit coupling brings. The real moments on plutonium, and their order, may be quite different, or they may vanish.", "A distortion to a lower symmetry strains the crystal by up to 1.7% and shifts atoms by up to 0.05 Å, which is averaged out in the structure that is given."]}, "run_times": {"this_property": ["r²SCAN finite-difference Γ-point phonons with their ground state (6 atoms, 420 k-points, spin-polarised): 8.4 min on 16 vCPUs (AMD EPYC).", "r²SCAN single point with Berry-phase polarisation, 13 runs (6 atoms, 630 k-points, spin-polarised): 58 s to 2.6 min each on 16 vCPUs (AMD EPYC), summing to 19 min.", "HSE06 single point (6 atoms, 90 k-points, spin-polarised): 3.5 min on 16 vCPUs (AMD EPYC).", "HSE06 DFPT permittivity and Born charges with their ground state, with its SCF unconverged (6 atoms, 90 k-points, spin-polarised): 34 s on 16 vCPUs (AMD EPYC).", "HSE06 DFPT permittivity and Born charges with their ground state (6 atoms, 90 k-points, spin-polarised): 18 min on 16 vCPUs (AMD EPYC).", "Together these used 13 vCPU-hours."]}}